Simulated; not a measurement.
{"material": "amorphous Tb₀.₆Hf₀.₄O₁.₇ on GaN", "family": "amorphous insulators on GaN and silicon carbide", "design": {"channel": "GaN", "host": "Tb", "guest": "Hf", "share": 0.4, "nitrogen": 0}, "what": "one cell of amorphous Tb₀.₆Hf₀.₄O₁.₇", "formula": "Hf15Tb22O63", "method": "Quenched from the melt with the learned potential PET-MAD, which also gave the vibrations, and relaxed with its cell in r²SCAN (our DFT code). The gap with vibrations is from one snapshot, so its difference from the gap at rest is noisy. A gap is at Γ. It passes over one filled level for every 20 anions, and up to as many empty ones that are spread over fewer than ten atoms. The optical permittivity is from r²SCAN in VASP.", "check_against_measurements": {"summary": "Barriers for holes were compared with 18 photoemission values from three groups, mostly of simple oxides on GaN. A change of insulator within one group's values was 0.63 eV off, against 1.03 eV for predicting no change, but among the metal oxides alone it was hardly better than predicting no change. Barriers for electrons failed the same check (1.6 eV off, no better than no change), and oxynitrides, the interface's own dipole and the other properties are unchecked.", "properties": {"barrier for holes": {"bar": "missed, with an error in a change of 0.63 eV, where 0.5 was allowed and predicting no change gives 1.03", "least_change_taken_as_resolved": "0.65 eV"}}, "failed": {"barrier for electrons": "an error in a change of 1.63 eV, against a bar of 0.50 and 1.60 for predicting no change"}}, "known_limit": "Against 12 measured cases on GaN and SiC, ten of this method's conduction edges were within about 0.8 eV, as often high as low. MgO's was about 3 eV too low, and that of an oxide of Al and Ti 1.5 eV too high. So a change in the barrier for electrons between insulators was no better than predicting none. Where our DFT code holds a lanthanide's 4f shell in the core, it uses pslibrary's PAW files with an added f projector. That projector was set by agreement with VASP, so a repeat in VASP isn't wholly independent.", "caveats": ["The learned potential treated Tb as Y. DFT has Tb with its 4f shell in the core, so the edges leave out any 4f levels.", "By our own rule, a cell is partly crystallised if its cations' strongest Bragg peak is over half a perfect crystal's. Glassy ones have 0.15 to 0.4 of it, and some lie between.", "The hybrid's gaps of these glasses can miss those of real films by about 2 eV either way. Silica's is 9.9 eV against a measured 8.9 (Afanas'ev and Stesmans, 2000), and MgO's barriers on GaN are 2.3 eV for holes and 0.1 for electrons, against a measured 1.2 and 2.8 (Supardan and colleagues, 2019)."], "quench_ps": 13.8, "partly_crystallised": false, "density_g_cm3": 8.219, "optical_permittivity_zz": 3.844, "gap_ev": {"r2scan": 4.362, "hse06": 5.377, "dielectric_dependent_pbe0": 6.209, "dielectric_dependent_pbe0_with_vibrations": 6.047}, "cations": {"Hf": {"anions_around": 5.8, "median_bond_angstrom": 2.071}, "Tb": {"anions_around": 6.455, "median_bond_angstrom": 2.317}}, "largest_force_left_ev_angstrom": 0.039, "structure_from_learned_potential": {"lattice_angstrom": [[11.307, 0.0, 0.0], [0.0, 11.307, 0.0], [0.0, 0.0, 11.307]], "sites_fractional": [["Hf", 0.9379, 0.3597, 0.4293], ["O", 0.9551, 0.8481, 0.7452], ["O", 0.6471, 0.6101, 0.9251], ["Tb", 0.4321, 0.7699, 0.4526], ["Hf", 0.2556, 0.6554, 0.7646], ["Tb", 0.0452, 0.5309, 0.8983], ["Tb", 0.0444, 0.1124, 0.5538], ["Tb", 0.2472, 0.7835, 0.1958], ["O", 0.3303, 0.666, 0.6049], ["O", 0.2857, 0.672, 0.3582], ["O", 0.5721, 0.3675, 0.9319], ["Tb", 0.2211, 0.377, 0.1119], ["O", 0.5395, 0.8947, 0.9513], ["O", 0.9907, 0.7126, 0.5088], ["O", 0.175, 0.9829, 0.6413], ["Tb", 0.9483, 0.5837, 0.1572], ["Tb", 0.5273, 0.8131, 0.1546], ["O", 0.8131, 0.4789, 0.501], ["Hf", 0.2432, 0.0717, 0.0653], ["Tb", 0.2525, 0.3289, 0.7806], ["O", 0.8157, 0.234, 0.3572], ["O", 0.6065, 0.3756, 0.6399], ["O", 0.2491, 0.5216, 0.8765], ["O", 0.3196, 0.2599, 0.9617], ["Tb", 0.7762, 0.7355, 0.8618], ["Hf", 0.9438, 0.8663, 0.0636], ["O", 0.4062, 0.7094, 0.8477], ["O", 0.9339, 0.4269, 0.27], ["Tb", 0.4452, 0.5207, 0.2763], ["Hf", 0.8303, 0.8552, 0.617], ["Hf", 0.4822, 0.2526, 0.0516], ["O", 0.4204, 0.9548, 0.5091], ["Tb", 0.98, 0.2023, 0.948], ["O", 0.8108, 0.2582, 0.8558], ["Hf", 0.544, 0.2772, 0.7753], ["Hf", 0.5863, 0.9945, 0.811], ["O", 0.3304, 0.9003, 0.0617], ["Hf", 0.3316, 0.0687, 0.6115], ["O", 0.8317, 0.6853, 0.2689], ["O", 0.4027, 0.6602, 0.1158], ["Hf", 0.2526, 0.3146, 0.4556], ["O", 0.9856, 0.0054, 0.4053], ["O", 0.5635, 0.1357, 0.926], ["O", 0.7833, 0.6858, 0.6392], ["O", 0.3978, 0.875, 0.2833], ["Tb", 0.7494, 0.4445, 0.8913], ["Tb", 0.0135, 0.1133, 0.2445], ["O", 0.9043, 0.2642, 0.5875], ["O", 0.2739, 0.4438, 0.5833], ["O", 0.4306, 0.4367, 0.7687], ["O", 0.3825, 0.1373, 0.1563], ["O", 0.0929, 0.6055, 0.7046], ["Tb", 0.7148, 0.0553, 0.0873], ["O", 0.2425, 0.0262, 0.8868], ["O", 0.3313, 0.158, 0.4469], ["Tb", 0.7088, 0.6288, 0.4036], ["Hf", 0.3607, 0.8765, 0.8923], ["O", 0.4299, 0.9622, 0.7457], ["O", 0.9307, 0.702, 0.9842], ["O", 0.8768, 0.9592, 0.2034], ["O", 0.0806, 0.345, 0.8752], ["O", 0.5538, 0.6934, 0.3048], ["O", 0.258, 0.4096, 0.3043], ["O", 0.6242, 0.2212, 0.1525], ["O", 0.8687, 0.1786, 0.1081], ["O", 0.1559, 0.988, 0.1935], ["Tb", 0.7556, 0.0374, 0.3894], ["O", 0.1208, 0.2049, 0.0991], ["Hf", 0.8256, 0.1684, 0.7041], ["Hf", 0.9227, 0.5755, 0.6172], ["O", 0.5449, 0.6174, 0.5231], ["Hf", 0.0894, 0.9507, 0.8], ["O", 0.9843, 0.1031, 0.7648], ["Tb", 0.4548, 0.0564, 0.3319], ["O", 0.1968, 0.2189, 0.6172], ["O", 0.6479, 0.1386, 0.7101], ["O", 0.6434, 0.4517, 0.304], ["Tb", 0.4589, 0.5497, 0.9524], ["O", 0.0822, 0.2426, 0.4], ["O", 0.7064, 0.8861, 0.7409], ["Tb", 0.1732, 0.6058, 0.4995], ["O", 0.4245, 0.415, 0.1129], ["O", 0.0485, 0.766, 0.1878], ["O", 0.0449, 0.4691, 0.5152], ["O", 0.1147, 0.5262, 0.0811], ["O", 0.7856, 0.8968, 0.9857], ["O", 0.879, 0.539, 0.7882], ["O", 0.6234, 0.9753, 0.2343], ["Hf", 0.4535, 0.4898, 0.5975], ["O", 0.4027, 0.2001, 0.7158], ["O", 0.4487, 0.388, 0.4495], ["Tb", 0.9455, 0.8197, 0.3484], ["O", 0.8356, 0.0339, 0.5832], ["O", 0.0291, 0.9891, 0.9721], ["O", 0.1938, 0.803, 0.8408], ["Tb", 0.6397, 0.3211, 0.4523], ["O", 0.7707, 0.8459, 0.4466], ["O", 0.8561, 0.45, 0.0411], ["Tb", 0.7758, 0.34, 0.1865], ["O", 0.6011, 0.1373, 0.4311]]}, "structure_after_r2scan": {"lattice_angstrom": [[11.36, 0.358, -0.168], [0.358, 11.407, -0.023], [-0.168, -0.023, 11.212]], "sites_fractional": [["Hf", 0.9363, 0.3531, 0.4238], ["O", 0.9641, 0.8609, 0.7165], ["O", 0.6396, 0.5943, 0.905], ["Tb", 0.4255, 0.7771, 0.4593], ["Hf", 0.2405, 0.6583, 0.7572], ["Tb", 0.0384, 0.525, 0.895], ["Tb", 0.0341, 0.1026, 0.5588], ["Tb", 0.2486, 0.7969, 0.1876], ["O", 0.3126, 0.6592, 0.5916], ["O", 0.2963, 0.6738, 0.3428], ["O", 0.5737, 0.3589, 0.9465], ["Tb", 0.2169, 0.375, 0.1351], ["O", 0.5379, 0.8562, 0.9538], ["O", 0.0072, 0.6749, 0.4714], ["O", 0.1833, 0.9816, 0.6479], ["Tb", 0.9387, 0.5859, 0.1486], ["Tb", 0.5285, 0.8267, 0.1616], ["O", 0.8176, 0.4773, 0.4959], ["Hf", 0.2561, 0.0793, 0.0692], ["Tb", 0.2559, 0.3308, 0.785], ["O", 0.8163, 0.241, 0.3472], ["O", 0.6735, 0.3239, 0.6762], ["O", 0.2538, 0.5217, 0.8658], ["O", 0.3193, 0.2584, 0.9706], ["Tb", 0.7613, 0.7076, 0.8356], ["Hf", 0.9238, 0.8665, 0.0473], ["O", 0.3994, 0.7011, 0.8289], ["O", 0.9344, 0.4298, 0.2652], ["Tb", 0.4593, 0.5383, 0.2756], ["Hf", 0.8176, 0.8692, 0.6168], ["Hf", 0.4799, 0.2595, 0.0664], ["O", 0.4258, 0.96, 0.5217], ["Tb", 0.9838, 0.2009, 0.9441], ["O", 0.805, 0.2403, 0.8684], ["Hf", 0.5535, 0.2568, 0.7909], ["Hf", 0.6047, 0.9735, 0.8439], ["O", 0.3463, 0.9091, 0.062], ["Hf", 0.335, 0.069, 0.6287], ["O", 0.8211, 0.6943, 0.259], ["O", 0.414, 0.6689, 0.1104], ["Hf", 0.2229, 0.3056, 0.478], ["O", 0.9788, 0.9999, 0.4011], ["O", 0.5624, 0.1263, 0.9488], ["O", 0.8039, 0.6914, 0.6148], ["O", 0.3938, 0.8867, 0.2907], ["Tb", 0.7453, 0.4304, 0.8668], ["Tb", 0.0147, 0.1069, 0.239], ["O", 0.8978, 0.2594, 0.5777], ["O", 0.2783, 0.4354, 0.5918], ["O", 0.465, 0.4303, 0.7569], ["O", 0.3833, 0.1506, 0.1733], ["O", 0.0809, 0.6026, 0.7103], ["Tb", 0.7177, 0.075, 0.093], ["O", 0.2322, 0.029, 0.8932], ["O", 0.3359, 0.1693, 0.4662], ["Tb", 0.7142, 0.6434, 0.4123], ["Hf", 0.3642, 0.869, 0.8895], ["O", 0.4359, 0.9678, 0.7676], ["O", 0.9086, 0.7036, 0.9721], ["O", 0.8696, 0.9614, 0.1915], ["O", 0.0793, 0.3428, 0.8677], ["O", 0.5522, 0.7052, 0.3177], ["O", 0.2341, 0.4172, 0.3335], ["O", 0.6245, 0.234, 0.1695], ["O", 0.873, 0.1861, 0.1083], ["O", 0.1668, 0.9899, 0.1882], ["Tb", 0.7591, 0.0475, 0.3831], ["O", 0.123, 0.2064, 0.1029], ["Hf", 0.8062, 0.1801, 0.6989], ["Hf", 0.9366, 0.5682, 0.605], ["O", 0.5502, 0.6335, 0.5467], ["Hf", 0.0872, 0.9547, 0.8001], ["O", 0.9794, 0.1062, 0.7596], ["Tb", 0.4586, 0.0652, 0.3486], ["O", 0.1872, 0.214, 0.632], ["O", 0.6494, 0.1076, 0.7355], ["O", 0.6518, 0.4676, 0.3004], ["Tb", 0.457, 0.5489, 0.9495], ["O", 0.0769, 0.2247, 0.4003], ["O", 0.6885, 0.8642, 0.7295], ["Tb", 0.1818, 0.5771, 0.4586], ["O", 0.4122, 0.4204, 0.1227], ["O", 0.0411, 0.7725, 0.1703], ["O", 0.0573, 0.4397, 0.5192], ["O", 0.1129, 0.5257, 0.081], ["O", 0.762, 0.9252, 0.9605], ["O", 0.8696, 0.5358, 0.7743], ["O", 0.6209, 0.987, 0.237], ["Hf", 0.4433, 0.5132, 0.6015], ["O", 0.4068, 0.202, 0.7242], ["O", 0.4753, 0.4218, 0.4571], ["Tb", 0.9448, 0.8158, 0.3405], ["O", 0.8262, 0.0423, 0.5806], ["O", 0.0132, 0.9817, 0.9672], ["O", 0.1907, 0.8033, 0.8473], ["Tb", 0.6546, 0.3343, 0.4586], ["O", 0.775, 0.8542, 0.4413], ["O", 0.86, 0.4521, 0.0231], ["Tb", 0.7745, 0.353, 0.1767], ["O", 0.6077, 0.1538, 0.4395]]}, "run_times": ["r²SCAN and HSE06 on the channel's crystal in our DFT code (4 atoms): 11 s on 16 vCPUs (Intel Xeon).", "melt, quench and vibrations of the glass with PET-MAD, 6 runs (100 atoms): 2,439 to 3,209 s each on 4 vCPUs (AMD EPYC).", "r²SCAN relaxation of the glass in our DFT code, 6 runs (100 atoms): 208 to 530 s each on 16 vCPUs (AMD EPYC, Intel Xeon).", "levels of the glass in our DFT code, once with HSE06 and twice with dielectric-dependent PBE0, 6 runs (100 atoms): 342 to 630 s each on 16 vCPUs (AMD EPYC).", "melt and quench of the insulator on the channel with PET-MAD, 10 runs (285 atoms): 802 to 1,976 s each on 16 vCPUs (AMD EPYC, Intel Xeon).", "r²SCAN relaxation of the stack in our DFT code, 10 runs (375 atoms): 409 to 925 s each on 16 vCPUs (AMD EPYC, Intel Xeon)."]}